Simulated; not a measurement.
{"series": "on several surfaces: In(NMe₂)₃ monomer binds at X–H and loses NMe₂ as HNMe₂", "what_changes": "the surface", "about": "These values are gathered from the members' own records, and the series may have further members that aren't given here. A pair of members is compared in the methods that have both. The methods disagree on it if two put it in opposite orders, each by more than any stated margin, and it's otherwise too close to tell if one is within that margin. Signs are counted likewise. A percentage is null where the mean size is within the margin. Agreement between methods doesn't show that they're right.", "quantities": [{"quantity": "the largest rise on the whole way from the reactants to the products, any desorption included, in eV", "methods_and_checks": ["Plane-wave PAW DFT on slabs in the DFT code, with no zero-point terms. A learned potential proposed the structures, r²SCAN+rVV10 converged them, and any other method is a single point on those. This sort of step missed our check against measurements. Against 4 measured apparent activation energies, of silanes with silica's OH and of water with Al–CH₃, with zero-point terms added, r²SCAN+rVV10 was off by 0.27 eV on average (31% of their mean size), and too low in 2. On the same structures the error was 0.26 eV (30%) in HSE06-D3(BJ), 0.28 eV (33%) in rev-vdW-DF2, 0.48 eV (56%) in RPBE. Of 5 differences over 0.3 eV between those cases, r²SCAN+rVV10 had the right sign in 3, and was off by 0.45 eV (55%) on average. One reference was measured in supercritical CO₂, and one is our slope through two measured rates. No barrier of a metal precursor, or on a nitride, was checked. As a rough test of energies, one molecule's ligand exchanges in r²SCAN+rVV10 released this share of a whole cycle's measured heat, which includes the film's condensation: 72% for Al₂O₃. RPBE has no dispersion term, so can put a state that dispersion binds, as it does a large adsorbed molecule, far too high. The methods' agreement is therefore also counted without it."], "members": [{"member": "hydroxylated bixbyite In₂O₃(111), with 3.4 bridging OH per nm²", "note": "A path with no barrier was found. The rise from the adsorbed complex is unknown."}, {"member": "hydroxylated rutile SnO₂(110), with 4.7 terminal OH and 4.7 bridging OH per nm²", "note": "No saddle was found. Its own record lists a doubt.", "r²SCAN+rVV10": 1.32, "HSE06-D3(BJ)": 1.39, "rev-vdW-DF2": 1.21, "RPBE": 0.73}, {"member": "hydroxylated wurtzite ZnO(0001), with 5.6 bridging OH per nm²", "note": "Its own record lists a doubt. ", "HSE06-D3(BJ)": 0.73, "rev-vdW-DF2": 0.6, "RPBE": 0.1}, {"member": "hydroxylated β-Ga₂O₃(010), with 5.8 terminal OH and 5.8 bridging OH per nm²", "note": "A path with no barrier was found. The rise from the adsorbed complex is unknown."}]}, {"quantity": "the adsorption energy, in eV", "methods_and_checks": ["Plane-wave PAW DFT on slabs in the DFT code, with no zero-point terms. A learned potential proposed the structures, r²SCAN+rVV10 converged them, and any other method is a single point on those. This sort of step missed our check against measurements. Against 4 measured apparent activation energies, of silanes with silica's OH and of water with Al–CH₃, with zero-point terms added, r²SCAN+rVV10 was off by 0.27 eV on average (31% of their mean size), and too low in 2. On the same structures the error was 0.26 eV (30%) in HSE06-D3(BJ), 0.28 eV (33%) in rev-vdW-DF2, 0.48 eV (56%) in RPBE. Of 5 differences over 0.3 eV between those cases, r²SCAN+rVV10 had the right sign in 3, and was off by 0.45 eV (55%) on average. One reference was measured in supercritical CO₂, and one is our slope through two measured rates. No barrier of a metal precursor, or on a nitride, was checked. As a rough test of energies, one molecule's ligand exchanges in r²SCAN+rVV10 released this share of a whole cycle's measured heat, which includes the film's condensation: 72% for Al₂O₃. RPBE has no dispersion term, so can put a state that dispersion binds, as it does a large adsorbed molecule, far too high. The methods' agreement is therefore also counted without it."], "members": [{"member": "hydroxylated bixbyite In₂O₃(111), with 3.4 bridging OH per nm²", "note": "Its own record lists a doubt. In its adsorbed state a bond of the surface's own has already changed.", "r²SCAN+rVV10": -3.31, "HSE06-D3(BJ)": -3.14, "rev-vdW-DF2": -2.63, "RPBE": -0.13}, {"member": "hydroxylated wurtzite ZnO(0001), with 5.6 bridging OH per nm²", "note": "Its own record lists a doubt. ", "HSE06-D3(BJ)": -3.21, "rev-vdW-DF2": -2.63, "RPBE": -0.46}, {"member": "hydroxylated β-Ga₂O₃(010), with 5.8 terminal OH and 5.8 bridging OH per nm²", "note": "Its own record lists a doubt. In its adsorbed state a bond of the surface's own has already changed. Its largest rise ends at a product far above its lowest.", "r²SCAN+rVV10": -2.7, "HSE06-D3(BJ)": -2.45, "rev-vdW-DF2": -2.12, "RPBE": 0.46}]}, {"quantity": "the reaction energy, in eV", "methods_and_checks": ["Plane-wave PAW DFT on slabs in the DFT code, with no zero-point terms. A learned potential proposed the structures, r²SCAN+rVV10 converged them, and any other method is a single point on those. This sort of step missed our check against measurements. Against 4 measured apparent activation energies, of silanes with silica's OH and of water with Al–CH₃, with zero-point terms added, r²SCAN+rVV10 was off by 0.27 eV on average (31% of their mean size), and too low in 2. On the same structures the error was 0.26 eV (30%) in HSE06-D3(BJ), 0.28 eV (33%) in rev-vdW-DF2, 0.48 eV (56%) in RPBE. Of 5 differences over 0.3 eV between those cases, r²SCAN+rVV10 had the right sign in 3, and was off by 0.45 eV (55%) on average. One reference was measured in supercritical CO₂, and one is our slope through two measured rates. No barrier of a metal precursor, or on a nitride, was checked. As a rough test of energies, one molecule's ligand exchanges in r²SCAN+rVV10 released this share of a whole cycle's measured heat, which includes the film's condensation: 72% for Al₂O₃. RPBE has no dispersion term, so can put a state that dispersion binds, as it does a large adsorbed molecule, far too high. The methods' agreement is therefore also counted without it."], "members": [{"member": "hydroxylated bixbyite In₂O₃(111), with 3.4 bridging OH per nm²", "note": "Its own record lists a doubt.", "r²SCAN+rVV10": -2.28, "HSE06-D3(BJ)": -2.4, "rev-vdW-DF2": -1.91, "RPBE": -0.68}, {"member": "hydroxylated rutile SnO₂(110), with 4.7 terminal OH and 4.7 bridging OH per nm²", "note": "Its own record lists a doubt.", "r²SCAN+rVV10": -1.73, "HSE06-D3(BJ)": -1.76, "rev-vdW-DF2": -1.49, "RPBE": -0.66}, {"member": "hydroxylated wurtzite ZnO(0001), with 5.6 bridging OH per nm²", "note": "Its own record lists a doubt. ", "r²SCAN+rVV10": -2.44, "HSE06-D3(BJ)": -2.56, "rev-vdW-DF2": -2.18, "RPBE": -1.37}, {"member": "hydroxylated β-Ga₂O₃(010), with 5.8 terminal OH and 5.8 bridging OH per nm²", "note": "Its own record lists a doubt. Its largest rise ends at a product far above its lowest.", "r²SCAN+rVV10": -2.84, "HSE06-D3(BJ)": -2.7, "rev-vdW-DF2": -2.31, "RPBE": -1.09}], "agreement": {"margin": 0.03, "all methods but RPBE": {"on_each_member's_sign": {"agree": 4, "disagree": 0}, "on_each_pair's_order": {"agree": 6, "disagree": 0}}, "all methods": {"on_each_member's_sign": {"agree": 4, "disagree": 0}, "on_each_pair's_order": {"agree": 4, "disagree": 1, "too_close_to_tell": 1}}, "HSE06-D3(BJ) against r²SCAN+rVV10": {"on_each_member's_sign": {"agree": 4, "disagree": 0}, "on_each_pair's_order": {"agree": 6, "disagree": 0}, "mean_difference": -0.0325, "mean_absolute_difference_as_percent_of_the_mean_size": 4.4, "mean_absolute_difference_in_changes_between_members_as_percent_of_their_mean_size": 24.9}, "rev-vdW-DF2 against r²SCAN+rVV10": {"on_each_member's_sign": {"agree": 4, "disagree": 0}, "on_each_pair's_order": {"agree": 6, "disagree": 0}, "mean_difference": 0.35, "mean_absolute_difference_as_percent_of_the_mean_size": 15.1, "mean_absolute_difference_in_changes_between_members_as_percent_of_their_mean_size": 28.1}, "RPBE against r²SCAN+rVV10": {"on_each_member's_sign": {"agree": 4, "disagree": 0}, "on_each_pair's_order": {"agree": 4, "disagree": 1, "too_close_to_tell": 1}, "mean_difference": 1.37, "mean_absolute_difference_as_percent_of_the_mean_size": 59.1, "mean_absolute_difference_in_changes_between_members_as_percent_of_their_mean_size": 73.6}}}]}